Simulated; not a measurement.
{"step": "Al(CH3O)Cl* → Al(CH3O)* + Cl*", "face": "Al₃Ta(110)", "about": "Part of a network of reactions for the thermal atomic layer deposition of Al3Ta on itself. The slab was cut from the crystal at rev-vdW-DF2's lattice (a = 3.846, c = 8.550 Å), and is 8.1 Å thick, with its lowest 57% of atoms held and Al outermost. In rev-vdW-DF2 it had the lowest surface energy of 23 endings of 9 low-index faces that aren't polar, each in its smallest cell, at chemical potentials midway between those of the film's equilibria with its two neighbouring solids. In rev-vdW-DF2's tests of this slab with Cl, CO and an adatom, a finer k-mesh than the energies' moved an energy of adsorption by up to 0.01 eV (0.7%), a wider cell (where the site was the same) by 0.01 eV (0.6%), and more held layers by 0.04 eV (2.3%), where the percentages are of those energies' mean size.", "method": "Plane-wave PAW DFT in our DFT code. rev-vdW-DF2 made the structures and vibrations, from starts that learned potentials proposed, and r²SCAN+rVV10, optB88-vdW and RPBE are single points on those structures. optB88-vdW is close kin to rev-vdW-DF2, so their agreement shows little, and RPBE has no dispersion, so it binds large fragments too weakly. A star marks what is adsorbed. Each fragment is alone in its cell on a clean face, where a film that grows is crowded and rough. Energies are electronic, with no zero-point energy unless they say so. The slab is Al66Ta18, with its lowest 48 atoms held, in a cell of 1.40 nm² by 25 Å, with a dipole correction. Its k-mesh is 2×2 shifted for structures and 3×3 for energies, which are extrapolated from a Gaussian smearing of 0.2 eV. Each energy had a search for lower electronic states. rev-vdW-DF2's also tested for a magnet, and the other methods have spin only where it found one. Wavenumbers are with the slab held still, so by the reduced mass the stretch of a bond to one of its atoms is too low, by up to about half where that atom is much the lighter. Reactants and products are each at their lowest found, and apart, from runs that aren't among those timed here. Atoms count as bonded within 1.22 times the sum of their covalent radii plus 0.1 Å, and hollows of different stacking aren't told apart.", "search": "The learned potential PET-MAD began 18 scans and 40 guesses with the bonds half made, and refined the lowest, which it also tried at 24 other places. Another learned potential climbed from 32 copies of the lowest tops. DFT tried 4 of the lowest paths, and a lower one may exist. Moves between sites and conformers are taken to be faster than the step. One calculator jumped between all these structures, which is the likely cause of any warning on its trajectory's energy.", "known_errors": ["Against 15 barriers of small molecules on Ru, Rh, Ir and NiAl, derived from measurements (three are those of functionals that match molecular beams, one of them RPBE), the mean absolute error was 0.41 eV (46% of the mean size) in rev-vdW-DF2, 0.50 (55%) in r²SCAN+rVV10, 0.35 (39%) in optB88-vdW and 0.16 (18%) in RPBE. On average rev-vdW-DF2 put the 7 from the gas 0.56 eV (77%) too low, the 5 splittings on the surface 0.29 eV (31%) too low and the 3 recombinations 0.28 eV (22%) too high. In rev-vdW-DF2, 29 differences between them of over 0.2 eV (0.87 on average) were 58% off, and 86% had the right sign. So rev-vdW-DF2 missed our pass mark (0.2 eV and 25%, with differences under 50% off and 85% right in sign). RPBE met it. Trends between faces are barely tested. No measured case had a halogen, a precursor or a large ligand, or was on Mo or a silicide.", "In all 26 whole reactions that were checked against tabulated enthalpies (of metal halides, carbonyls and RuO₄), all four methods put the way from the gaseous precursor to the film too far uphill, by a mean 1.6 to 1.9 eV a molecule (47% to 57% of the mean size). Their spread doesn't show this error, and how it's shared among the steps is unknown.", "A random 162 steps were searched again on PET-MAD alone, about three times as hard and from another seed. In rev-vdW-DF2 its top was over 0.1 eV lower (about 14% of a typical barrier) in 24, and that much higher in 11. Only 10 of the lower ones were converged saddles that lead to the products, and those were at most 0.5 eV lower.", "As a test of the program alone, VASP made r²SCAN+rVV10 single points on the same structures for 1099 steps of smaller fragments without spin. Its barriers differed from our DFT code's by a mean 0.004 eV (0.6% of their mean size), and by at most 0.03."], "outcome": "The top is a saddle that was converged on DFT's forces, with a negative curvature along its mode. DFT relaxations from its two sides gave the structures before and after it. Those could stop at 0.05 eV/Å, so either may be a shelf and no true minimum.", "top_above_the_reactants_eV": {"rev-vdW-DF2": 0.73, "r²SCAN+rVV10": 0.88, "optB88-vdW": 0.74, "RPBE": 0.81, "range": "0.15 eV, 19% of their mean size (0.15 eV without RPBE)"}, "reaction_energy_eV": {"rev-vdW-DF2": 0.76, "r²SCAN+rVV10": 0.93, "optB88-vdW": 0.77, "RPBE": 0.82, "range": "0.17 eV, 21% of their mean size (0.17 eV without RPBE)", "signs": "agree"}, "rates": {"about": "By transition-state theory, at kT/h over the highest in free energy of the top and the two sides, with no tunnelling, diffusion or count of equivalent paths. Where two fragments meet, a constant is per site, and is to be multiplied by both coverages. The adsorbate's atoms vibrate harmonically on a rigid slab, with imaginary modes and those under 50 cm⁻¹ raised to that, which understates the entropy of what is loosely bound.", "°C": [200, 300, 400], "forward": {"rev-vdW-DF2_zero_point_change_to_the_top_eV": -0.02, "rev-vdW-DF2_prefactor_over_the_top_at_300_°C_per_s": "2.4e+12", "log10_rate_constant_per_s": {"rev-vdW-DF2": [4.7, 6.2, 7.1], "r²SCAN+rVV10": [2.9, 4.7, 6.0], "optB88-vdW": [4.6, 6.1, 7.1], "RPBE": [3.9, 5.4, 6.5], "range": [1.8, 1.5, 1.1], "range_without_RPBE": [1.8, 1.5, 1.1]}}, "backward": {"rev-vdW-DF2_zero_point_change_to_the_top_eV": -0.01, "rev-vdW-DF2_prefactor_over_the_top_at_300_°C_per_s": "5.1e+12", "log10_rate_constant_per_s": {"rev-vdW-DF2": [13.0, 13.1, 13.0], "r²SCAN+rVV10": [13.0, 13.1, 13.1], "optB88-vdW": [13.0, 13.1, 13.0], "RPBE": [12.9, 12.9, 12.8], "range": [0.1, 0.2, 0.3], "range_without_RPBE": [0.0, 0.0, 0.1]}}}, "in_rev-vdW-DF2": {"apart": {"Al(CH3O)Cl*": "Al to 4 Al and 1 Ta; O to 1 Al", "Al(CH3O)*": "Al to 4 Al and 1 Ta; O to 1 Al", "Cl*": "Cl to 2 Al"}, "along_the_path": {"before": {"eV_against_the_top_on_the_structures_mesh": -0.76, "parting_Al1–Cl7_Å": 2.14, "bonded": "Al to 4 Al and 1 Ta; O to 1 Al"}, "top": {"eV_against_the_top_on_the_structures_mesh": 0.0, "parting_Al1–Cl7_Å": 3.69, "bonded": "Al to 4 Al and 1 Ta; O to 1 Al; Cl to 2 Al"}, "after": {"eV_against_the_top_on_the_structures_mesh": -0.01, "parting_Al1–Cl7_Å": 4.01, "bonded": "Al to 4 Al and 1 Ta; O to 1 Al; Cl to 2 Al"}}, "at_the_top": {"bonds_to_the_slab_Å": {"Al1–Al(s)": [2.52, 2.74, 2.99, 3.1], "Al1–Ta(s)": [2.63], "O6–Al(s)": [1.94], "Cl7–Al(s)": [2.3, 2.77]}, "own_bonds_Å": {"C2–H3": 1.1, "C2–H4": 1.1, "C2–H5": 1.1, "Al1–O6": 1.84, "C2–O6": 1.44}, "bader_charge_e": -1.1, "bader_charges_e": {"Al1": 0.68, "C2": 0.46, "H3": 0.03, "H4": 0.02, "H5": 0.03, "O6": -1.47, "Cl7": -0.85}, "work_function_eV": {"clean": 4.01, "with_it": 3.98}, "d_band_centre_of_the_bonded_atoms_when_clean_eV": 0.47, "largest_move_of_a_slab_atom_Å": 0.35, "wavenumbers_cm-1": "42i 25 56 73 101 138 181 224 232 247 327 502 992 1128 1150 1418 1439 1443 2929 3010 3028", "structure_Å": "Al1 0.00 0.00 1.22; C2 1.32 -1.95 3.10; H3 1.51 -3.04 3.09; H4 2.28 -1.41 3.16; H5 0.69 -1.70 3.96; O6 0.63 -1.60 1.88; Cl7 -2.93 -2.04 2.15; Ta(s) -0.64 -0.26 -1.32; Al(s) 2.08 -0.18 -1.07; Al(s) -1.94 1.92 -0.01; Al(s) 0.79 -2.38 0.11; Al(s) 0.85 2.16 0.24; Al(s) -4.69 -2.36 0.04; Al(s) -2.00 -2.33 0.06"}}, "notes": ["In rev-vdW-DF2, r²SCAN+rVV10, optB88-vdW the top lies below the reactants or the products, so the barrier is only the rise to the higher of those."], "run_times": ["a search for a fragment's poses with the learned potential PET-MAD (91 atoms): 727 s on 16 vCPUs (Intel Xeon).", "a search for a step's saddles with the learned potential PET-MAD (91 atoms): 627 s on 16 vCPUs (AMD EPYC).", "rev-vdW-DF2 search for a saddle and its ends in our DFT code, with the learned potential PET-MAD choosing the steps, 2 runs (91 atoms): 742 to 1,282 s each on 16 vCPUs (AMD EPYC, Intel Xeon).", "rev-vdW-DF2 relaxation of a slab in our DFT code (84 atoms): 35 s on 16 vCPUs (AMD EPYC).", "rev-vdW-DF2 single point on a slab in our DFT code, with a search for lower electronic states, 3 runs (84 to 91 atoms): 18 to 240 s each on 16 vCPUs (AMD EPYC).", "r²SCAN+rVV10 single point on a slab in our DFT code, with a search for lower electronic states, 2 runs (84 to 91 atoms): 126 to 264 s each on 16 vCPUs (AMD EPYC).", "optB88-vdW single point on a slab in our DFT code, with a search for lower electronic states, 2 runs (84 to 91 atoms): 29 to 71 s each on 16 vCPUs (AMD EPYC).", "RPBE single point on a slab in our DFT code, with a search for lower electronic states, 2 runs (84 to 91 atoms): 28 to 196 s each on 16 vCPUs (AMD EPYC, Intel Xeon).", "searches for saddles and their ends with a learned potential, and not DFT (91 atoms): 36 s on one shared H100.", "rev-vdW-DF2 force constants of an adsorbate by finite differences in our DFT code, 2 runs (91 atoms): 280 to 551 s each on 16 vCPUs (AMD EPYC, Intel Xeon)."]}